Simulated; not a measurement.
{"formula": "Zn5SeS4", "space_group": "P3m1", "property": "orbital make-up of the electronic states", "method": {"name": "r²SCAN, with Löwdin's projections of the states", "program": "our DFT code", "known_error": "In our tests on 61 crystals, our DFT code and VASP agreed within 0.05 eV on a centre and 1 point on a share nine times in ten, but another choice of orbitals often changes a share by 10 to 60% of itself, and typically moves a centre by 0.1 eV, or by 0.3 for an early metal's d and 0.7 for a metal's p."}, "notes": ["Our DFT code projects the states on free atoms' orbitals, made orthogonal by Löwdin's method, and our own script averages over energy, so counts and shares are approximate.", "A shell's centre is the mean energy of the middle 80% of its filled states, over all its element's atoms, and its marks are the means around their 10% and 90% points. Its count includes its share of the bonds, so a formally empty shell has one too.", "In our tests against measurement (in arXiv:1505.05245 and arXiv:2007.11150), r²SCAN put the d states of Zn and Cd 1.6 to 3.2 eV too high.", "Energies are from the valence-band top, and states are counted down to −17 eV. A shell may have gaps between its marks, so its centre is a mean and needn't be a level. Weight in a distant band can pull a mark far out, and the centre too.", "The shares of the highest filled and the lowest empty state are means over any states that are degenerate with them. Those within 0.3 eV can differ, since a flatter band nearby can outweigh that state.", "These states are calculated without spin–orbit coupling, which would split Se 4p.", "The remaining notes are on the crystal's structure and ground state.", "The gap in r²SCAN is typically 20 to 30% too narrow, by our tests."], "caution": "Some of these results are doubtful; see the notes after them.", "values": {"filled_shells": {"Zn 3d": {"electrons_per_atom": 10.0, "centre_eV": -6.6, "lower_mark_eV": -6.9, "upper_mark_eV": -5.7}, "Se 4p": {"electrons_per_atom": 5.2, "centre_eV": -2.56, "lower_mark_eV": -5.8, "upper_mark_eV": -0.8}, "S 3p": {"electrons_per_atom": 5.2, "centre_eV": -3.1, "lower_mark_eV": -6.2, "upper_mark_eV": -1.4}}, "shares_within_0.3_eV_of_the_valence_band_top_percent": {"Se 4p": 78, "S 3p": 12, "Zn 3d": 7, "the rest": 3}, "shares_within_0.3_eV_of_the_conduction_band_bottom_percent": {"S 3p": 5, "Se 4p": 1, "the rest": 94}, "shares_of_the_highest_filled_state_percent": {"Se 4p": 79, "S 3p": 12, "Zn 3d": 7, "the rest": 2}, "shares_of_the_lowest_empty_state_percent": {"the rest": 100}}, "structure": {"cell": {"a": 3.845, "c": 31.56}, "sites": [["Zn", "1a", 0, 0, 0], ["Zn", "1a", 0, 0, 0.1965], ["Zn", "1a", 0, 0, 0.3933], ["Zn", "1a", 0, 0, 0.59], ["Zn", "1a", 0, 0, 0.7951], ["Zn", "1b", "1/3", "2/3", 0.0982], ["Zn", "1b", "1/3", "2/3", 0.2949], ["Zn", "1b", "1/3", "2/3", 0.4916], ["Zn", "1b", "1/3", "2/3", 0.688], ["Zn", "1b", "1/3", "2/3", 0.8929], ["Se", "1a", 0, 0, 0.7173], ["Se", "1a", 0, 0, 0.9222], ["S", "1a", 0, 0, 0.1224], ["S", "1a", 0, 0, 0.3191], ["S", "1a", 0, 0, 0.5158], ["S", "1b", "1/3", "2/3", 0.024], ["S", "1b", "1/3", "2/3", 0.2208], ["S", "1b", "1/3", "2/3", 0.4175], ["S", "1b", "1/3", "2/3", 0.6142], ["S", "1b", "1/3", "2/3", 0.8191]], "relaxed_in": "r²SCAN", "starting_structure": "a calculated one from the Alexandria database"}, "ground_state": {"method": "r²SCAN", "program": "our DFT code", "energy_above_hull_meV_per_atom": 11, "magnetic_order": "none"}, "notes_on_the_results": {"notes": ["The rest of the states lies in shells that aren't named, such as most elements' outer s, or in no orbital, as between the atoms. At the conduction-band bottom it is so large that the named shells are a poor description. Most metals' empty p shells aren't projected on, so their neighbours' counts and shares take in part of that weight.", "The remaining notes are on the crystal's structure and ground state.", "Another structure of this formula, one from the Materials Project in space group I-4m2, lies 5 meV per atom below the crystal."]}, "run_times": {"this_property": ["Our DFT code, r²SCAN single point with density of states (20 atoms, 192 k-points, 867-point k-mesh for the density of states): 99 s on 16 vCPUs (Intel Xeon)."]}}